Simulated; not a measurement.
{"material": "amorphous SiO₂/largely crystalline HfO₂ with an oxide layer of Pm", "family": "dipole layers between amorphous silica and largely crystalline hafnia", "design": {"dopant": "Pm", "codopant": null, "share": 50}, "added_cations_1e14_per_cm2": {"Pm": 7.26}, "method": "Learned potentials made this structure. NEP89 quenched the two films, and PET-MAD relaxed them, and then, with every mass set to 25 u, melted the middle of the stack at 5000 K, held it at 3200 K for 4.5 ps, cooled it to 1400 K in 9 ps and then to 100 K, and relaxed it. r²SCAN in our DFT code at 500 eV (PAW, Γ point, dipole correction) then relaxed it for up to 12 steps, towards 0.12 eV/Å. Atoms tagged 0 stayed where the potentials put them, and those tagged 2 moved as one body. The undoped stacks' and crystalline oxides' values were calculated beforehand in our DFT code, with the same PAW files. A threshold shift is the vacuum step of a blank, which is the same stack with a layer of HfO₂, less this stack's. The learned potential is poor for open 4f shells, so it melted La in place of Pm, and only the DFT relaxation tells the two apart. There Pm is trivalent, with its 4f electrons held in the core, so their levels are left out of the gap.", "check_against_measurements": "This method missed its check: for six elements, differences between mean shifts were 0.32 V off, where 0.25 was allowed and predicting no change gives 0.44. That supports a large change's direction, and not its size. The other quantities are unchecked. No measured shift was compared for Pm.", "limits": "There is no silicon channel, gate metal or fixed charge, and the layer was put at the interface by hand. The potentials have no explicit long-range electrostatics. PET-MAD's energies favour large dipoles more than r²SCAN's do, so it probably exaggerates differences between layers. The slab's free faces can set its gap. The melt's height is fixed by an assumed volume for each oxide, which the added thickness mostly repeats.", "note": "This is one small glass. Its step scatters from glass to glass by 0.6 to 1.2 V, depending on the layer, so only the mean of many is a prediction. A state's shares are as our DFT code divides it among the atoms, and another division would give other shares.", "caution": "Some of these results are doubtful; see the notes after them.", "zero_of_the_shifts": "The blank only adds HfO₂ to HfO₂, which should shift nothing, yet its vacuum step lies 0.26 ± 0.05 V from that of the stack with no layer, for an unknown cause. So the zero of these shifts is unsure by about that much, and those from the blank were mostly more negative than the measured ones.", "threshold_shift_of_all_cells_V": {"mean": -0.532, "standard_error": 0.08, "cells": 127, "mean_from_the_stack_with_no_layer": -0.267}, "r2SCAN": {"vacuum_step_hafnia_less_silica_eV": -2.338, "slab_gap_eV": 3.12, "highest_filled_state_shares": {"O": 0.95, "Si": 0.03, "Hf": 0.0, "Pm": 0.02}, "lowest_empty_state_shares": {"O": 0.4, "Si": 0.0, "Hf": 0.6, "Pm": 0.0}, "threshold_shift_V": 0.749, "largest_force_left_eV_per_angstrom": 0.112, "dopants": {"Pm": {"effective_coordination_number": 6.25, "oxygen_bond_angstrom": 2.423, "share_of_its_oxygens_on_Si": 0.51, "share_of_its_oxygens_on_Hf": 0.51}}, "Si_O_Si_bridges": 42, "oxygens_on_one_Si": 13, "O_O_bonds": 0}, "structure_from_the_learned_potentials": {"cell_angstrom": [10.5, 10.5, 29.0], "elements": "O Si O O Si O O O O O O O Si Si O O Si Si O O Si O O O O O O Si Si O Si Si O Si Si Si O Si O O O Si Si O O O O O Si Si O O Si Si O O O O O O Si O O O O Si O O O O Si O O O O Hf O O Hf O O O O O O O Hf O O O O O O Hf O O O O Hf O O O Hf Hf O O Hf Hf O O O O O O O O Hf O Hf O Hf Hf O Hf O Hf O Hf O Hf Hf O Hf O O Hf O Hf Hf O O Hf O Hf Pm O O O Pm O Pm Pm O Pm O Pm O O O O O O Pm Pm", "tags": "11101010001001110000010010011111101100010101111100010010000101001011001012222211221111222121212211221211112221111112122212222121211121212221121111111111111111111111", "positions_angstrom": [[3.578, 5.817, 10.306], [0.589, 7.726, 10.821], [10.203, 4.15, 12.365], [10.174, 3.996, 5.304], [4.496, 2.033, 11.179], [6.128, 1.006, 5.781], [5.532, 1.243, 10.239], [4.032, 7.667, 8.405], [0.287, 7.834, 7.619], [8.171, 8.088, 7.969], [3.26, 1.208, 11.73], [9.475, 1.37, 5.695], [5.433, 10.312, 6.676], [3.263, 4.407, 9.618], [9.95, 8.482, 9.959], [7.747, 0.981, 13.163], [9.619, 8.668, 8.369], [2.504, 10.096, 6.937], [2.319, 4.42, 5.682], [2.261, 8.677, 6.135], [0.765, 8.012, 6.075], [6.828, 7.26, 9.972], [1.303, 0.606, 6.564], [10.314, 9.224, 5.464], [6.546, 9.526, 14.419], [5.412, 8.695, 6.358], [7.575, 3.194, 5.605], [0.659, 4.497, 10.941], [6.0, 8.158, 11.036], [4.248, 3.361, 10.33], [6.459, 5.862, 13.115], [7.489, 9.912, 13.084], [9.861, 4.029, 9.964], [4.936, 7.294, 7.101], [5.065, 3.452, 13.886], [0.928, 4.291, 13.508], [6.409, 2.52, 7.908], [6.594, 1.3, 8.969], [6.242, 6.45, 7.548], [1.738, 3.898, 9.861], [8.523, 5.543, 8.527], [10.384, 8.904, 13.625], [10.264, 0.127, 6.348], [7.967, 1.516, 9.755], [1.98, 4.426, 12.238], [7.095, 6.358, 14.505], [3.372, 7.89, 14.305], [6.818, 9.389, 11.69], [9.132, 2.937, 6.012], [0.816, 5.0, 5.936], [6.099, 10.469, 8.158], [2.108, 8.194, 10.436], [6.217, 2.586, 6.282], [9.75, 4.507, 8.401], [0.511, 7.957, 12.419], [9.269, 3.171, 7.616], [0.504, 5.069, 7.534], [4.152, 6.164, 6.224], [0.719, 6.55, 5.371], [4.551, 8.778, 10.555], [3.755, 4.588, 6.455], [5.688, 7.148, 12.31], [2.544, 9.824, 8.529], [3.454, 4.271, 8.018], [8.781, 8.957, 13.327], [7.463, 6.754, 8.54], [6.494, 9.714, 17.706], [7.262, 4.916, 12.138], [3.888, 0.28, 6.535], [4.923, 3.544, 5.956], [3.319, 8.665, 9.445], [9.679, 10.195, 7.811], [0.217, 2.279, 18.503], [2.832, 2.342, 21.676], [0.106, 2.333, 21.871], [4.236, 7.583, 22.167], [2.864, 0.585, 23.628], [8.116, 0.585, 23.628], [3.055, 0.252, 17.236], [1.39, 9.649, 17.827], [0.1, 5.83, 21.876], [8.11, 4.084, 23.642], [1.643, 4.446, 19.478], [6.913, 3.892, 19.444], [4.184, 4.003, 20.075], [7.947, 6.041, 17.727], [9.483, 4.08, 22.167], [2.86, 4.082, 23.637], [0.425, 0.578, 23.686], [4.158, 0.222, 15.512], [2.823, 5.828, 21.679], [5.797, 7.541, 16.474], [8.073, 5.828, 21.681], [7.367, 6.042, 19.597], [8.082, 2.344, 21.681], [0.106, 9.328, 21.868], [3.605, 8.652, 16.947], [3.878, 7.654, 20.013], [1.574, 2.333, 23.259], [8.113, 7.581, 23.632], [3.236, 2.037, 18.412], [5.671, 7.588, 23.696], [3.332, 5.726, 19.322], [8.535, 2.467, 19.43], [3.719, 3.097, 14.683], [9.423, 4.23, 20.028], [4.236, 4.084, 22.166], [6.824, 2.336, 23.264], [5.352, 9.332, 21.875], [6.678, 1.156, 19.6], [6.745, 8.041, 19.72], [0.288, 5.547, 17.217], [9.27, 7.119, 19.978], [5.652, 2.8, 17.242], [3.922, 9.986, 19.028], [0.421, 7.581, 23.691], [10.163, 0.485, 17.322], [5.676, 0.584, 23.689], [9.488, 7.579, 22.164], [5.669, 4.084, 23.695], [5.189, 8.261, 18.376], [4.242, 0.586, 22.163], [2.86, 7.581, 23.634], [6.82, 5.833, 23.267], [5.357, 2.337, 21.874], [5.37, 2.608, 19.109], [5.349, 5.836, 21.88], [2.208, 9.1, 19.68], [2.83, 9.331, 21.678], [0.059, 5.77, 19.144], [7.738, 9.815, 19.419], [8.46, 1.803, 17.555], [1.572, 9.328, 23.259], [1.588, 7.139, 19.162], [8.082, 9.331, 21.679], [1.764, 2.337, 19.768], [0.418, 4.08, 23.693], [9.493, 0.58, 22.161], [6.822, 9.333, 23.261], [1.565, 0.442, 20.158], [9.164, 9.355, 18.116], [1.568, 5.828, 23.263], [5.39, 6.113, 18.724], [4.784, 8.786, 15.242], [6.984, 1.275, 15.81], [1.381, 5.488, 14.501], [0.68, 10.262, 13.592], [4.987, 5.089, 13.525], [8.052, 2.832, 11.633], [10.449, 8.098, 15.042], [1.724, 7.214, 16.229], [3.161, 6.49, 12.38], [1.505, 1.194, 16.344], [6.081, 5.13, 16.507], [0.871, 2.97, 14.407], [2.366, 1.177, 13.816], [9.036, 0.01, 15.784], [9.212, 0.648, 20.084], [0.605, 6.133, 10.701], [6.438, 3.343, 14.748], [5.345, 2.576, 12.524], [3.209, 5.465, 17.318], [8.25, 8.202, 16.096], [1.736, 3.69, 16.536]]}, "structure_after_r2SCAN": {"cell_angstrom": [10.5, 10.5, 29.0], "elements": "O Si O O Si O O O O O O O Si Si O O Si Si O O Si O O O O O O Si Si O Si Si O Si Si Si O Si O O O Si Si O O O O O Si Si O O Si Si O O O O O O Si O O O O Si O O O O Si O O O O Hf O O Hf O O O O O O O Hf O O O O O O Hf O O O O Hf O O O Hf Hf O O Hf Hf O O O O O O O O Hf O Hf O Hf Hf O Hf O Hf O Hf O Hf Hf O Hf O O Hf O Hf Hf O O Hf O Hf Pm O O O Pm O Pm Pm O Pm O Pm O O O O O O Pm Pm", "tags": "11101010001001110000010010011111101100010101111100010010000101001011001012222211221111222121212211221211112221111112122212222121211121212221121111111111111111111111", "positions_angstrom": [[3.554, 5.82, 10.262], [0.612, 7.678, 10.745], [10.179, 4.242, 12.328], [10.174, 3.996, 5.304], [4.487, 2.02, 11.1], [6.128, 1.006, 5.781], [5.468, 1.195, 10.158], [4.032, 7.667, 8.405], [0.287, 7.834, 7.619], [8.171, 8.088, 7.969], [3.234, 1.221, 11.644], [9.475, 1.37, 5.695], [5.433, 10.312, 6.676], [3.248, 4.402, 9.6], [9.972, 8.513, 9.96], [7.87, 1.013, 13.009], [9.619, 8.668, 8.369], [2.504, 10.096, 6.937], [2.319, 4.42, 5.682], [2.261, 8.677, 6.135], [0.765, 8.012, 6.075], [6.818, 7.248, 9.963], [1.303, 0.606, 6.564], [10.314, 9.224, 5.464], [6.684, 9.555, 14.25], [5.412, 8.695, 6.358], [7.575, 3.194, 5.605], [0.65, 4.504, 10.86], [5.998, 8.186, 10.983], [4.253, 3.382, 10.315], [6.483, 5.837, 12.922], [7.627, 9.932, 12.915], [9.836, 3.964, 9.954], [4.936, 7.294, 7.101], [5.124, 3.422, 13.746], [0.946, 4.335, 13.41], [6.409, 2.52, 7.908], [6.594, 1.3, 8.969], [6.242, 6.45, 7.548], [1.723, 3.859, 9.807], [8.523, 5.543, 8.527], [10.513, 8.818, 13.509], [10.264, 0.127, 6.348], [7.938, 1.545, 9.792], [1.96, 4.461, 12.122], [7.248, 6.26, 14.274], [3.349, 7.844, 14.13], [6.888, 9.401, 11.572], [9.132, 2.937, 6.012], [0.816, 5.0, 5.936], [6.099, 10.469, 8.158], [2.136, 8.157, 10.425], [6.217, 2.586, 6.282], [9.75, 4.507, 8.401], [0.575, 7.766, 12.366], [9.269, 3.171, 7.616], [0.504, 5.069, 7.534], [4.152, 6.164, 6.224], [0.719, 6.55, 5.371], [4.557, 8.817, 10.538], [3.755, 4.588, 6.455], [5.669, 7.194, 12.286], [2.544, 9.824, 8.529], [3.454, 4.271, 8.018], [8.912, 8.957, 13.16], [7.463, 6.754, 8.54], [6.708, 9.687, 17.306], [7.191, 4.918, 11.856], [3.888, 0.28, 6.535], [4.923, 3.544, 5.956], [3.326, 8.671, 9.434], [9.679, 10.195, 7.811], [0.378, 2.274, 18.154], [3.054, 2.311, 21.274], [0.328, 2.302, 21.469], [4.458, 7.552, 21.765], [3.086, 0.554, 23.226], [8.337, 0.554, 23.226], [3.205, 0.266, 16.887], [1.57, 9.616, 17.451], [0.322, 5.799, 21.474], [8.332, 4.053, 23.24], [1.885, 4.409, 19.132], [7.145, 3.862, 19.018], [4.438, 3.995, 19.689], [8.14, 6.083, 17.316], [9.704, 4.049, 21.765], [3.082, 4.051, 23.235], [0.647, 0.548, 23.284], [4.187, 0.185, 15.117], [3.045, 5.797, 21.277], [5.922, 7.511, 16.106], [8.295, 5.797, 21.279], [7.591, 6.019, 19.188], [8.304, 2.313, 21.279], [0.328, 9.297, 21.466], [3.775, 8.643, 16.658], [4.104, 7.628, 19.621], [1.795, 2.302, 22.857], [8.334, 7.55, 23.23], [3.389, 2.054, 18.035], [5.893, 7.557, 23.294], [3.575, 5.692, 18.919], [8.757, 2.443, 19.024], [3.776, 3.072, 14.555], [9.635, 4.211, 19.647], [4.458, 4.053, 21.764], [7.046, 2.305, 22.862], [5.574, 9.302, 21.473], [6.901, 1.116, 19.221], [6.961, 8.011, 19.342], [0.524, 5.455, 16.916], [9.506, 7.106, 19.606], [5.846, 2.74, 16.893], [4.141, 10.013, 18.682], [0.643, 7.55, 23.289], [10.323, 0.454, 16.924], [5.898, 0.553, 23.287], [9.71, 7.548, 21.762], [5.89, 4.053, 23.293], [5.406, 8.243, 17.994], [4.463, 0.555, 21.761], [3.082, 7.55, 23.232], [7.042, 5.802, 22.865], [5.579, 2.306, 21.472], [5.589, 2.567, 18.742], [5.571, 5.805, 21.478], [2.439, 9.078, 19.278], [3.052, 9.301, 21.276], [0.311, 5.732, 18.81], [7.958, 9.779, 19.031], [8.639, 1.776, 17.163], [1.794, 9.298, 22.857], [1.827, 7.114, 18.724], [8.304, 9.3, 21.277], [1.926, 2.296, 19.4], [0.64, 4.049, 23.291], [9.714, 0.55, 21.759], [7.044, 9.302, 22.859], [1.756, 0.398, 19.774], [9.343, 9.302, 17.715], [1.79, 5.797, 22.861], [5.627, 6.08, 18.347], [4.841, 8.75, 14.904], [7.167, 1.255, 15.486], [1.554, 5.485, 14.377], [0.884, 10.127, 13.437], [5.019, 5.071, 13.405], [8.115, 2.893, 11.555], [10.526, 8.038, 14.941], [1.872, 7.196, 16.019], [3.168, 6.422, 12.32], [1.657, 1.207, 16.037], [6.294, 5.152, 16.179], [0.928, 2.985, 14.263], [2.367, 1.214, 13.659], [9.169, 0.003, 15.427], [9.428, 0.612, 19.686], [0.552, 6.106, 10.486], [6.55, 3.341, 14.521], [5.393, 2.516, 12.419], [3.442, 5.446, 16.938], [8.306, 8.235, 15.763], [1.986, 3.698, 16.257]]}, "notes_on_the_results": {"known_limit": "Where our DFT code holds a lanthanide's 4f shell in the core, it uses pslibrary's PAW files with an added f projector. That projector was set by agreement with VASP, so a repeat in VASP isn't wholly independent. "}, "run_times": ["melt and quench of 2 cells with the learned potential PET-MAD, 64 runs (164 atoms): 2,072 to 5,028 s each on 4 vCPUs (AMD EPYC, Intel Xeon).", "r²SCAN relaxation in our DFT code, 128 runs (164 atoms): 156 to 1,005 s each on 16 vCPUs (AMD EPYC, Intel Xeon).", "HSE06 single point in our DFT code, 4 runs (164 atoms): 430 to 716 s each on 16 vCPUs (AMD EPYC, Intel Xeon)."]}